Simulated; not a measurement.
{"formula": "Ag11Sb3", "space_group": "Amm2", "property": "Mössbauer parameters", "of": {"nucleus": "121Sb"}, "method": {"name": "r²SCAN", "program": "dft", "known_error": "In our tests its isomer shifts missed 16 measured ones by 0.5 mm/s on average, and its quadrupole couplings missed 83 measured ones of various elements, three of them Sb's, by 10% in the median."}, "notes": ["The parameters are for atoms at rest. Velocities are for the γ ray of 37.13 keV. The coupling is eQVzz, for the ground level's tabulated quadrupole moment Q of −543 mb (Stone, IAEA, INDC(NDS)-0833, 2021). A site's number counts its element's sites in the structure's order.", "The isomer shift is against InSb, from the density at the nucleus by a straight line that is fitted to the measured shifts of 16 sites. In our tests that line put InSb itself at +0.47 mm/s, and not at zero. How well it ranks similar crystals hasn't been tested.", "Spin–orbit coupling is left out, which can move the gradients at and beside Sb. In our tests it moved some heavy elements' by next to nothing, and Bi's in Bi₂Se₃ by over half.", "Where the asymmetry is near 1, the signs and Vzz's axis say little."], "caution": "Some of these results are doubtful; see the notes after them.", "values": {"sites": {"Sb1": {"isomer_shift_mm_per_s": -1.46, "quadrupole_coupling_mm_per_s": -1.36}, "Sb2": {"isomer_shift_mm_per_s": -1.22, "quadrupole_coupling_mm_per_s": 2.33, "Vzz_1e21_V_per_m2": -5.32, "asymmetry": 0.9, "Vzz_axis": "along a"}}, "mean_isomer_shift_mm_per_s": -1.3}, "structure": {"cell": {"a": 4.823, "b": 21.146, "c": 5.237}, "sites": [["Ag", "2a", 0, 0, 0], ["Ag", "4d", 0, 0.0719, 0.4821], ["Ag", "4d", 0, 0.2147, 0.4819], ["Ag", "4e", 0.5, 0.0729, 0.1693], ["Ag", "4e", 0.5, 0.1477, 0.6464], ["Ag", "4e", 0.5, 0.2157, 0.1535], ["Sb", "2b", 0.5, 0, 0.6514], ["Sb", "4d", 0, 0.1433, 0.9897]], "relaxed_in": "r²SCAN", "starting_structure": "a guess, made by putting other elements into another crystal's structure, and relaxing or resizing it with learned potentials"}, "ground_state": {"method": "r²SCAN", "program": "dft", "energy_above_hull_meV_per_atom": 39, "magnetic_order": "none"}, "notes_on_the_results": {"notes": ["At Sb1, a coarser mesh of k-points changes the quadrupole coupling by 0.35 mm/s.", "So its gradient, in 10²¹ V/m², isn't given as a value: Vzz = +3.11 along c and η = 0.27.", "At Sb2, a coarser mesh of k-points changes the quadrupole coupling by 0.12 mm/s.", "By Löwdin's projections, Sb1's valence shell holds 1.82 s and 3.98 p electrons, of which the p orbital along the axis of Vzz holds 1.31 electrons, and the two across it 1.33 each on average; Sb2's valence shell holds 1.81 s and 3.97 p electrons, of which the p orbital along the axis of Vzz holds 1.36 electrons, and the two across it 1.30 each on average. These counts move charge from anions to cations, so they compare only between sites with like neighbours, and to about 0.03 electron. In our tests an imbalance of under 0.2 electron followed the gradient poorly. In a few test crystals an s electron was worth about −19 mm/s of shift, and a p electron +1."]}, "run_times": {"this_property": ["r²SCAN single point with electric field gradients, 2 runs (14 atoms): 37 s (320 k-points) and 65 s (672 k-points) on 16 vCPUs (Intel Xeon).", "r²SCAN single point (14 atoms, 320 k-points): 23 s on 16 vCPUs (AMD EPYC).", "Together these used 33 vCPU-minutes."]}}